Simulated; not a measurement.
{"material": "amorphous Ta₅₈Nb₄₂ oxide", "family": "optical oxide films and glasses", "design": {"base": "Ta", "second": "Nb", "second_percent": 42, "third": null, "third_percent": 0, "fourth": null, "fourth_percent": 0}, "nominal_atomic_percent": {"Nb": 12.0, "O": 71.43, "Ta": 16.57}, "method": "One cell of this glass, which learned potentials quenched from the melt and DFT then relaxed. One cell's values scatter about the glass's. Springs kept the hot anions from pairing. So fast a quench leaves more disorder than a real glass has, and the composition may really crystallise or unmix. VASP then calculated the cells in r²SCAN+rVV10 at one k-point, without spin. A cell counts as relaxed if no force is over 0.15 eV/Å. A learned potential proposes how the ions follow a strain or a field, and directions in which it slides are pinned. That can leave one cell's modulus a fifth too high. The moduli are Voigt's averages, an upper bound. Neighbours are counted within 1.32 times the cation's usual distance to its three nearest anions, and their means are over the cations. The mean bond length averages each kind of bond's median. The formation energy is from the elements' crystals and molecules, whose runs had their own cutoff and k-meshes, with no correction. The electrons' responses are plain r²SCAN's. The spectrum is of independent electrons on a finer mesh, with the empty bands raised by HSE06's shift. Tauc's line is fitted where α is 30,000 to 200,000 per cm, and no gap is given where it ends well below the cells' lowest transitions. The index is at 633 nm, from ε∞ in a finite field, with that spectrum's dispersion.", "check_against_measurements": {"summary": "Against measurements on dense films and bulk glasses of oxides and oxynitrides, this method's mean error, and its root-mean-square error in a change, were: density 1% low and 5% (45 cases); Young's modulus 18% low and 21% (29 cases); index 1% high and 3% (34 cases); dielectric constant κ 3% low and 37% (76 cases); Tauc gap 13% low and 23% (31 cases, and 1 with no value). Over amorphous materials of all sorts, they were 1% high and 2% for 50 bond lengths, and 1% high and 13% for 53 coordination numbers. No formation energy or thermal conductivity was compared.", "properties": {"density": {"bar": "met", "least_change_taken_as_resolved": "12%"}, "Young's modulus": {"bar": "missed, with an error in a change of 21% (23% among films), against a bar of 11% and 64% for predicting no change", "least_change_taken_as_resolved": "26%"}, "refractive index": {"bar": "missed, with an error in a change of 4.1% among films, against a bar of 3.5% and 19% for predicting no change", "least_change_taken_as_resolved": "7%"}, "dielectric constant κ": {"bar": "missed, with an error in a change of 37% (45% among films), against a bar of 15% and 90% for predicting no change", "least_change_taken_as_resolved": "57%"}, "Tauc gap": {"bar": "missed, with an error in a change of 23%, against a bar of 9% and 39% for predicting no change", "least_change_taken_as_resolved": "26%"}, "mean bond length": {"bar": "missed, with an error in a change of 2.7% among films, against a bar of 2% and 22% for predicting no change", "least_change_taken_as_resolved": "4%"}, "mean coordination number": {"bar": "missed, with an error in a change of 13% (15% among films), against a bar of 10% and 69% for predicting no change", "least_change_taken_as_resolved": "17%"}}}, "atoms_in_the_cell": {"Nb": 12, "O": 70, "Ta": 16}, "density_g_per_cm3": 5.681, "youngs_modulus_gpa": 65.056, "mean_coordination": 5.536, "mean_bond_length_angstrom": 1.96, "formation_energy_ev_per_atom": -2.916, "bulk_modulus_gpa": 46.232, "shear_modulus_gpa": 25.704, "failures": [], "structure_from_the_learned_potential": {"cubic_cell_side_angstrom": 11.547, "positions_angstrom": {"Nb": [[1.671, 6.92, 3.219], [2.119, 2.035, 6.812], [4.375, 6.304, 10.238], [5.413, 6.545, 2.36], [3.305, 0.347, 9.983], [8.293, 1.258, 5.546], [5.283, 3.274, 6.065], [8.868, 9.137, 9.738], [2.087, 0.765, 1.784], [6.669, 3.569, 9.37], [5.699, 9.411, 11.351], [8.653, 4.764, 6.439]], "O": [[8.978, 9.544, 7.931], [9.198, 5.763, 0.304], [9.702, 5.415, 7.911], [5.046, 8.132, 10.082], [7.134, 6.468, 2.97], [9.959, 10.441, 10.57], [0.364, 0.58, 0.599], [0.859, 6.442, 1.607], [8.966, 3.445, 2.162], [11.542, 10.365, 7.455], [7.912, 3.687, 8.07], [8.786, 9.044, 5.207], [2.505, 4.187, 1.232], [6.873, 5.828, 9.372], [10.413, 4.878, 5.388], [2.435, 0.239, 8.05], [5.012, 8.546, 1.331], [7.061, 10.59, 0.635], [2.107, 4.209, 10.262], [4.03, 1.394, 6.403], [0.588, 0.432, 3.07], [6.666, 4.476, 5.921], [5.09, 4.693, 2.33], [0.157, 5.867, 10.206], [0.827, 2.893, 5.725], [8.284, 6.39, 5.601], [3.873, 10.286, 4.946], [11.345, 3.974, 0.584], [3.193, 3.7, 6.836], [7.634, 8.173, 10.992], [0.91, 8.035, 8.745], [2.747, 1.161, 0.063], [7.615, 4.026, 11.048], [9.343, 11.396, 1.802], [7.919, 0.422, 3.909], [1.777, 0.32, 5.707], [5.713, 10.681, 2.973], [1.601, 2.66, 8.425], [1.904, 10.473, 10.08], [6.64, 1.623, 9.348], [3.85, 2.061, 9.479], [9.488, 1.973, 11.249], [10.101, 7.107, 3.42], [4.315, 3.561, 4.516], [4.733, 11.281, 8.666], [3.407, 6.185, 2.997], [5.936, 6.288, 0.424], [0.825, 5.388, 7.387], [7.074, 10.196, 9.57], [6.463, 1.839, 5.765], [2.958, 6.464, 11.339], [4.524, 10.777, 11.089], [3.029, 9.423, 7.341], [8.877, 2.985, 5.584], [1.7, 4.596, 3.855], [11.486, 9.617, 4.892], [5.886, 10.794, 6.688], [9.783, 7.592, 9.54], [7.987, 8.98, 2.767], [1.018, 6.706, 4.957], [4.852, 4.369, 10.296], [3.565, 5.838, 8.657], [3.093, 10.855, 2.138], [8.172, 0.504, 7.305], [2.881, 2.12, 2.765], [5.259, 3.67, 8.011], [2.389, 8.61, 3.122], [10.698, 7.621, 6.869], [5.054, 7.949, 3.74], [10.175, 0.45, 5.494]], "Ta": [[7.542, 10.701, 2.473], [7.57, 6.205, 11.029], [10.164, 0.346, 0.257], [10.199, 9.263, 6.416], [8.522, 7.5, 4.021], [1.237, 5.137, 0.146], [4.185, 9.555, 3.277], [0.65, 4.854, 5.566], [0.241, 11.428, 4.784], [6.658, 11.536, 8.347], [3.31, 4.053, 2.925], [11.232, 6.46, 8.522], [3.303, 3.829, 8.891], [9.426, 3.806, 0.54], [3.995, 11.033, 6.72], [1.508, 9.753, 8.384]]}}, "structure_relaxed_by_dft": {"cubic_cell_side_angstrom": 11.446, "positions_angstrom": {"Nb": [[1.743, 6.743, 3.352], [2.033, 1.935, 6.758], [4.39, 6.344, 10.146], [5.459, 6.392, 2.227], [3.274, 0.471, 9.839], [8.374, 1.114, 5.58], [5.394, 3.178, 6.0], [8.648, 9.211, 9.639], [2.143, 0.718, 1.697], [6.435, 3.716, 9.235], [5.621, 9.454, 11.226], [8.714, 4.665, 6.361]], "O": [[9.081, 9.282, 7.883], [8.951, 5.782, 0.544], [9.599, 5.3, 7.97], [4.886, 8.225, 9.964], [7.152, 6.285, 2.908], [9.868, 10.364, 10.489], [0.406, 0.631, 0.565], [0.885, 6.367, 1.737], [8.678, 3.363, 2.179], [0.028, 10.319, 7.247], [7.644, 3.867, 7.872], [8.723, 8.915, 5.157], [2.409, 4.044, 1.265], [6.515, 5.908, 9.271], [10.57, 4.713, 5.632], [2.291, 0.256, 7.977], [4.915, 8.577, 1.268], [7.028, 10.635, 0.642], [1.94, 4.236, 10.171], [3.964, 1.446, 6.354], [0.692, 0.335, 3.022], [6.789, 4.22, 5.529], [5.1, 4.53, 2.164], [0.041, 5.963, 10.32], [0.778, 2.571, 5.539], [8.29, 6.267, 5.53], [3.847, 10.054, 4.871], [11.153, 3.982, 0.692], [2.726, 3.876, 6.622], [7.391, 8.316, 10.933], [0.608, 8.125, 8.867], [2.792, 1.318, 0.02], [7.659, 4.143, 10.703], [9.335, 11.347, 1.892], [7.757, 0.47, 3.959], [1.97, 0.143, 5.632], [5.695, 10.592, 2.981], [1.363, 2.691, 8.278], [1.928, 10.476, 10.055], [6.459, 1.788, 9.128], [3.668, 2.183, 9.141], [9.366, 1.989, 11.183], [10.123, 6.993, 3.456], [4.361, 3.421, 4.483], [4.636, 11.243, 8.502], [3.481, 6.033, 2.989], [6.0, 6.333, 0.34], [0.869, 5.345, 7.637], [7.042, 10.292, 9.33], [6.56, 1.659, 6.35], [3.026, 6.353, 11.343], [4.571, 10.929, 10.943], [2.929, 9.308, 7.354], [8.936, 2.836, 5.612], [1.783, 4.478, 3.906], [0.032, 9.42, 4.759], [5.755, 10.674, 6.504], [9.168, 7.314, 9.635], [7.977, 8.879, 2.682], [1.233, 6.51, 5.166], [4.694, 4.319, 10.114], [3.434, 5.94, 8.612], [3.106, 10.656, 1.975], [8.316, 0.177, 7.264], [2.981, 1.986, 2.753], [5.0, 3.891, 7.711], [2.419, 8.427, 3.17], [10.676, 7.422, 6.794], [5.127, 7.806, 3.605], [10.16, 0.338, 5.358]], "Ta": [[7.521, 10.634, 2.459], [7.694, 6.351, 10.71], [10.085, 0.381, 0.288], [10.208, 9.071, 6.291], [8.493, 7.382, 3.927], [1.173, 5.117, 0.258], [4.206, 9.398, 3.168], [0.967, 4.66, 5.732], [0.375, 11.236, 4.731], [6.538, 0.203, 8.009], [3.373, 3.922, 2.883], [11.058, 6.393, 8.557], [3.019, 3.975, 8.706], [9.235, 3.819, 0.604], [3.847, 10.909, 6.594], [1.43, 9.718, 8.388]]}}, "run_times": ["melt and quench on the learned potential PET-MAD-S 1.6 (with VASP's single points, to correct its pressure), 2 runs (98 atoms): 5,675 to 8,318 s each on 4 vCPUs (AMD EPYC).", "r²SCAN+rVV10 relaxation in VASP, 6 runs (98 atoms): 433 to 1,427 s each on 16 vCPUs (AMD EPYC, Intel Xeon).", "r²SCAN response to a field in VASP, 4 runs (98 atoms): 1,511 to 2,207 s each on 16 vCPUs (AMD EPYC, Intel Xeon).", "r²SCAN response to a field in VASP (again, by damped steps, as the Born charges had missed their sum rule), 3 runs (98 atoms): 3,010 to 7,017 s each on 16 vCPUs (AMD EPYC, Intel Xeon).", "r²SCAN+rVV10 force constants in VASP, 4 runs (98 atoms): 522 to 854 s each on 16 vCPUs (AMD EPYC, Intel Xeon).", "r²SCAN+rVV10 elastic constants in VASP, 6 runs (98 atoms): 899 to 1,463 s each on 16 vCPUs (AMD EPYC, Intel Xeon).", "HSE06 levels in VASP, 4 runs (98 atoms): 217 to 426 s each on 16 vCPUs (AMD EPYC, Intel Xeon).", "r²SCAN optical spectrum in VASP, 4 runs (98 atoms): 503 to 1,231 s each on 16 vCPUs (AMD EPYC, Intel Xeon).", "melt and quench on the learned potential PET-MAD-S 1.6, 4 runs (98 atoms): 7,927 to 10,199 s each on 4 vCPUs (AMD EPYC)."]}